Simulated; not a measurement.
{"formula": "Sr2ZnSbAs", "space_group": "P2_1/m", "property": "electric field gradients and quadrupole couplings", "method": {"name": "r²SCAN+rVV10", "program": "dft", "known_error": "In our tests on 74 crystals, 83 quadrupole couplings of various elements lay typically 10% from the measured ones, and within 25% four times in five, though small ones can be far off."}, "notes": ["The gradients are for atoms at rest. Vzz is the tensor's principal value of largest size. A coupling is the size of eQVzz/h, for the isotope's tabulated quadrupole moment Q (Stone, IAEA, INDC(NDS)-0833, 2021). A site's number counts its element's sites in the structure's order.", "Spin–orbit coupling is left out, which can move the gradients at and beside Sb. In our tests it moved some heavy elements' by next to nothing, and Bi's in Bi₂Se₃ by over half.", "The remaining notes are on the crystal's structure and ground state.", "Without spin–orbit coupling, a narrow gap in r²SCAN+rVV10 of a compound of Sb, Te, Hg or Tl can be too wide as well as too narrow."], "caution": "Some of these results are doubtful; see the notes after them.", "values": {"sites": {"Sr1": {"Vzz_1e21_V_per_m2": 7.33, "asymmetry": 0.07, "isotope": "87Sr", "quadrupole_coupling_size_MHz": 54.1, "highest_NQR_line_MHz": 9.01}, "Sr2": {"Vzz_1e21_V_per_m2": 3.81, "asymmetry": 0.06, "isotope": "87Sr", "quadrupole_coupling_size_MHz": 28.1, "highest_NQR_line_MHz": 4.69}, "Zn": {"Vzz_1e21_V_per_m2": 11.3, "asymmetry": 0.5, "isotope": "67Zn", "quadrupole_coupling_size_MHz": 33.3, "highest_NQR_line_MHz": 9.56}, "Sb": {"Vzz_1e21_V_per_m2": 7.73, "asymmetry": 0.69, "isotope": "121Sb", "quadrupole_coupling_size_MHz": 102, "highest_NQR_line_MHz": 28.3}, "As": {"Vzz_1e21_V_per_m2": -9.59, "asymmetry": 0.96, "Vzz_axis": "along b", "isotope": "75As", "quadrupole_coupling_size_MHz": 72.1, "highest_NQR_line_MHz": 41.3}}}, "structure": {"cell": {"a": 7.617, "b": 4.459, "c": 9.41, "beta": 106.49}, "sites": [["Sr", "2e", 0.1884, 0.25, 0.3991], ["Sr", "2e", 0.2304, 0.25, 0.9683], ["Zn", "2e", 0.5075, 0.25, 0.7343], ["Sb", "2e", 0.6929, 0.25, 0.3028], ["As", "2e", 0.8269, 0.25, 0.8234]], "relaxed_in": "r²SCAN+rVV10", "starting_structure": "a calculated one from the Alexandria database"}, "ground_state": {"method": "r²SCAN+rVV10", "program": "dft", "energy_above_hull_meV_per_atom": 41, "magnetic_order": "none"}, "notes_on_the_results": {"notes": ["By Löwdin's projections, As's p orbital along the axis of Vzz holds 1.46 electrons, and the two across it 1.39 each on average. These counts move charge from anions to cations, so they compare only between sites with like neighbours, and to about 0.03 electron. In our tests an imbalance of under 0.2 electron followed the gradient poorly.", "Where the asymmetry is near 1, Vzz's sign and axis say little."]}, "run_times": {"this_property": ["r²SCAN+rVV10 single point with electric field gradients (10 atoms, 120 k-points): 30 s on 4 vCPUs (AMD EPYC).", "r²SCAN+rVV10 single point (10 atoms, 120 k-points): 37 s on 4 vCPUs (AMD EPYC).", "Together these used 4.5 vCPU-minutes."]}}